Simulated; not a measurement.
{"material": "amorphous SiO₂/largely crystalline HfO₂ with an oxide layer of 50% Al and 50% Ge", "family": "dipole layers between amorphous silica and largely crystalline hafnia", "design": {"dopant": "Ge", "codopant": "Al", "share": 50}, "added_cations_1e14_per_cm2": {"Al": 3.63, "Ge": 3.63}, "method": "Learned potentials made this structure. NEP89 quenched the two films, and PET-MAD relaxed them, and then, with every mass set to 25 u, melted the middle of the stack at 5000 K, held it at 3200 K for 4.5 ps, cooled it to 1400 K in 9 ps and then to 100 K, and relaxed it. r²SCAN at 500 eV (PAW, Γ point, dipole correction) then relaxed it for up to 12 steps, towards 0.12 eV/Å. Atoms tagged 0 stayed where the potentials put them, and those tagged 2 moved as one body. The undoped stacks' and crystalline oxides' values were calculated beforehand in the DFT code, with the same PAW files. A threshold shift is the vacuum step of a blank, which is the same stack with a layer of HfO₂, less this stack's.", "check_against_measurements": "This method missed its check: for six elements, differences between mean shifts were 0.32 V off, where 0.25 was allowed and predicting no change gives 0.44. That supports a large change's direction, and not its size. The other quantities are unchecked. Measured with Al alone, in other stacks: +40 mV for each 10¹⁴/cm² (Suarez-Segovia et al., IEEE Electron Device Letters), and +0.12 V for 0.56 nm of its oxide (Zheng et al., IEEE Transactions on Electron Devices, 2022). No measured shift was compared for Ge.", "limits": "There is no silicon channel, gate metal or fixed charge, and the layer was put at the interface by hand. The potentials have no explicit long-range electrostatics. PET-MAD's energies favour large dipoles more than r²SCAN's do, so it probably exaggerates differences between layers. The slab's free faces can set its gap. The melt's height is fixed by an assumed volume for each oxide, which the added thickness mostly repeats.", "note": "This is one small glass. Its step scatters from glass to glass by 0.6 to 1.2 V, depending on the layer, so only the mean of many is a prediction. A state's shares are as the DFT code divides it among the atoms, and another division would give other shares.", "zero_of_the_shifts": "The blank only adds HfO₂ to HfO₂, which should shift nothing, yet its vacuum step lies 0.26 ± 0.05 V from that of the stack with no layer, for an unknown cause. So the zero of these shifts is unsure by about that much, and those from the blank were mostly more negative than the measured ones.", "threshold_shift_of_all_cells_V": {"mean": 0.237, "standard_error": 0.084, "cells": 124, "mean_from_the_stack_with_no_layer": 0.502}, "r2SCAN": {"vacuum_step_hafnia_less_silica_eV": -1.336, "slab_gap_eV": 4.08, "highest_filled_state_shares": {"Si": 0.0, "O": 0.94, "Hf": 0.03, "Ge": 0.01, "Al": 0.02}, "lowest_empty_state_shares": {"Si": 0.02, "O": 0.58, "Hf": 0.12, "Ge": 0.25, "Al": 0.03}, "threshold_shift_V": -0.639, "largest_force_left_eV_per_angstrom": 0.119, "dopants": {"Al": {"effective_coordination_number": 3.87, "oxygen_bond_angstrom": 1.785, "share_of_its_oxygens_on_Si": 0.29, "share_of_its_oxygens_on_Hf": 0.36}, "Ge": {"effective_coordination_number": 3.9, "oxygen_bond_angstrom": 1.758, "share_of_its_oxygens_on_Si": 0.14, "share_of_its_oxygens_on_Hf": 0.5}}, "Si_O_Si_bridges": 45, "oxygens_on_one_Si": 6, "O_O_bonds": 0}, "structure_from_the_learned_potentials": {"cell_angstrom": [10.5, 10.5, 29.0], "elements": "Si Si O O O Si O Si Si O O Si O O Si O O O O O O Si O O Si Si Si Si O O O Si O O O O Si O Si O O O O O Si O O O Si O O Si O Si O O Si O O O Si O Si O O O O O Si O Si O O O O Hf O Hf O Hf O O Hf O Hf Hf O O Hf O O O Hf O Hf O Hf O O O Hf O Hf O Hf Hf O Hf O O O O O O O O O O O O Hf O O O O Hf Hf O O Hf O O O Hf Hf Hf O Hf O O Hf O O O Ge Ge O O O O O O Ge Al Ge O O O O O O O Al Al Al O", "tags": "0110110001000111101101101011110110011101111111001001001110100000110001002121111122221222211212122111112211122121112121212212121212222122211122111111111111111111111111", "positions_angstrom": [[5.265, 9.789, 6.29], [7.634, 5.692, 9.328], [1.56, 6.098, 13.393], [4.364, 3.748, 6.695], [8.624, 4.992, 10.438], [1.675, 4.785, 12.473], [2.082, 4.79, 7.346], [4.171, 7.804, 8.304], [0.012, 1.104, 7.017], [5.513, 7.61, 12.197], [4.382, 6.175, 8.023], [0.307, 8.926, 6.026], [2.952, 1.602, 7.5], [2.005, 0.251, 12.513], [9.071, 9.199, 11.292], [7.73, 2.782, 12.357], [7.267, 5.621, 12.591], [5.263, 8.869, 7.668], [9.816, 2.624, 10.794], [8.541, 0.272, 11.281], [6.665, 4.502, 8.816], [4.288, 8.342, 11.446], [1.796, 2.935, 9.239], [0.81, 10.486, 6.129], [0.897, 9.861, 13.288], [8.231, 9.89, 6.263], [2.504, 7.402, 13.609], [6.957, 7.031, 11.812], [3.16, 4.67, 11.731], [2.786, 0.556, 9.986], [0.596, 0.721, 8.515], [7.996, 4.234, 13.055], [1.647, 3.486, 13.411], [3.448, 6.298, 5.654], [4.139, 8.991, 5.364], [8.036, 8.209, 12.073], [3.235, 0.558, 11.55], [7.413, 2.177, 9.918], [2.056, 1.378, 8.833], [2.936, 7.805, 12.094], [9.299, 8.481, 9.833], [1.583, 8.643, 14.099], [6.822, 6.754, 10.218], [4.502, 3.724, 13.751], [10.029, 4.182, 10.369], [3.823, 2.006, 11.921], [1.498, 8.148, 5.235], [10.365, 4.466, 8.822], [8.407, 1.88, 11.145], [6.758, 9.815, 5.604], [2.825, 8.132, 7.445], [6.206, 3.202, 9.66], [8.307, 6.558, 8.115], [2.994, 7.885, 5.838], [4.154, 8.043, 9.869], [4.404, 9.948, 11.681], [4.251, 3.538, 12.052], [8.932, 0.849, 6.654], [10.428, 9.244, 12.142], [9.318, 9.075, 5.336], [3.603, 5.219, 6.915], [0.397, 2.699, 6.907], [4.455, 2.186, 7.302], [5.073, 0.924, 6.465], [5.494, 3.733, 11.037], [0.607, 4.886, 11.29], [5.297, 2.321, 8.701], [10.45, 8.149, 7.444], [1.056, 3.74, 8.015], [9.966, 5.807, 15.703], [9.045, 8.014, 8.274], [8.076, 9.159, 7.696], [2.065, 5.654, 23.706], [9.254, 9.095, 16.38], [9.06, 5.654, 23.702], [8.974, 8.491, 18.274], [9.243, 3.26, 16.729], [3.835, 5.898, 19.596], [0.132, 7.253, 17.988], [7.305, 0.624, 19.661], [9.054, 2.845, 23.762], [2.059, 0.404, 23.712], [0.311, 1.696, 23.34], [0.315, 0.442, 21.756], [10.015, 0.342, 16.194], [9.067, 9.533, 22.242], [9.065, 0.406, 23.713], [0.311, 3.169, 21.953], [3.812, 6.944, 23.338], [7.24, 4.375, 18.259], [5.561, 7.075, 19.967], [5.562, 8.094, 23.765], [7.355, 5.909, 19.626], [5.558, 0.404, 23.698], [1.922, 8.649, 18.096], [7.32, 0.437, 21.755], [2.063, 4.282, 22.234], [9.185, 4.501, 19.866], [2.022, 4.544, 20.132], [2.096, 1.863, 19.997], [5.529, 3.264, 18.455], [5.617, 9.78, 20.117], [9.058, 4.28, 22.236], [7.298, 5.69, 21.756], [0.315, 5.964, 19.658], [3.775, 0.526, 19.704], [2.41, 4.792, 15.895], [5.555, 4.284, 22.238], [2.065, 2.846, 23.762], [9.058, 7.049, 19.914], [2.062, 8.096, 23.764], [8.944, 9.804, 20.024], [1.984, 9.818, 20.043], [5.47, 1.813, 19.861], [7.317, 8.415, 21.953], [0.209, 9.842, 18.181], [5.558, 5.652, 23.716], [7.13, 9.885, 17.992], [3.8, 0.435, 21.75], [0.779, 4.779, 17.994], [5.563, 9.526, 22.235], [5.555, 2.844, 23.762], [2.164, 7.081, 19.549], [3.813, 8.411, 21.945], [5.684, 2.595, 16.214], [3.807, 1.695, 23.332], [2.061, 3.185, 18.483], [3.809, 3.158, 21.937], [3.782, 4.309, 18.265], [7.312, 6.944, 23.34], [0.315, 8.415, 21.943], [0.317, 5.692, 21.751], [7.305, 3.164, 21.943], [0.33, 0.756, 19.614], [0.315, 6.948, 23.334], [2.064, 9.532, 22.236], [3.817, 5.688, 21.754], [5.595, 8.406, 18.47], [9.047, 1.859, 19.504], [3.837, 9.488, 18.363], [7.308, 1.698, 23.334], [9.067, 8.094, 23.765], [3.684, 1.725, 17.939], [5.548, 4.549, 20.102], [3.503, 0.694, 16.424], [6.671, 0.941, 16.519], [2.123, 7.162, 16.594], [7.305, 7.286, 18.067], [0.153, 0.3, 14.368], [3.008, 1.913, 15.328], [4.319, 6.952, 17.758], [0.701, 1.812, 17.828], [0.9, 5.902, 16.598], [8.726, 3.306, 18.409], [5.687, 3.954, 15.122], [2.181, 10.082, 16.544], [8.119, 0.89, 15.624], [7.104, 1.872, 18.001], [5.169, 0.018, 16.204], [7.355, 4.091, 14.617], [5.185, 5.261, 16.045], [9.487, 4.274, 13.605], [9.193, 4.293, 15.364], [2.706, 3.469, 14.74], [3.714, 6.272, 16.13], [3.737, 7.056, 14.558]]}, "structure_after_r2SCAN": {"cell_angstrom": [10.5, 10.5, 29.0], "elements": "Si Si O O O Si O Si Si O O Si O O Si O O O O O O Si O O Si Si Si Si O O O Si O O O O Si O Si O O O O O Si O O O Si O O Si O Si O O Si O O O Si O Si O O O O O Si O Si O O O O Hf O Hf O Hf O O Hf O Hf Hf O O Hf O O O Hf O Hf O Hf O O O Hf O Hf O Hf Hf O Hf O O O O O O O O O O O O Hf O O O O Hf Hf O O Hf O O O Hf Hf Hf O Hf O O Hf O O O Ge Ge O O O O O O Ge Al Ge O O O O O O O Al Al Al O", "tags": "0110110001000111101101101011110110011101111111001001001110100000110001002121111122221222211212122111112211122121112121212212121212222122211122111111111111111111111111", "positions_angstrom": [[5.265, 9.789, 6.29], [7.637, 5.69, 9.328], [1.561, 6.069, 13.412], [4.364, 3.748, 6.695], [8.626, 4.99, 10.437], [1.669, 4.762, 12.485], [2.082, 4.79, 7.346], [4.171, 7.804, 8.304], [0.012, 1.104, 7.017], [5.516, 7.609, 12.198], [4.382, 6.175, 8.023], [0.307, 8.926, 6.026], [2.952, 1.602, 7.5], [1.971, 0.26, 12.595], [9.07, 9.194, 11.284], [7.739, 2.773, 12.369], [7.275, 5.616, 12.606], [5.263, 8.869, 7.668], [9.816, 2.623, 10.79], [8.54, 0.268, 11.285], [6.665, 4.502, 8.816], [4.275, 8.324, 11.457], [1.802, 2.936, 9.235], [0.81, 10.486, 6.129], [0.848, 9.825, 13.314], [8.231, 9.89, 6.263], [2.486, 7.384, 13.637], [6.963, 7.027, 11.821], [3.152, 4.649, 11.743], [2.73, 0.553, 10.021], [0.596, 0.721, 8.515], [7.991, 4.224, 13.08], [1.626, 3.452, 13.408], [3.448, 6.298, 5.654], [4.139, 8.991, 5.364], [8.044, 8.203, 12.076], [3.18, 0.538, 11.583], [7.411, 2.183, 9.929], [2.056, 1.378, 8.833], [2.94, 7.772, 12.125], [9.294, 8.48, 9.829], [1.538, 8.606, 14.109], [6.827, 6.745, 10.228], [4.454, 3.657, 13.772], [10.03, 4.182, 10.368], [3.798, 1.978, 11.939], [1.498, 8.148, 5.235], [10.365, 4.466, 8.822], [8.41, 1.878, 11.149], [6.758, 9.815, 5.604], [2.825, 8.132, 7.445], [6.201, 3.203, 9.665], [8.307, 6.558, 8.115], [2.994, 7.885, 5.838], [4.145, 8.037, 9.874], [4.354, 9.931, 11.7], [4.23, 3.505, 12.061], [8.932, 0.849, 6.654], [10.444, 9.233, 12.104], [9.318, 9.075, 5.336], [3.603, 5.219, 6.915], [0.397, 2.699, 6.907], [4.455, 2.186, 7.302], [5.073, 0.924, 6.465], [5.483, 3.705, 11.054], [0.602, 4.88, 11.302], [5.297, 2.321, 8.701], [10.45, 8.149, 7.444], [1.056, 3.74, 8.015], [9.939, 5.679, 15.809], [9.045, 8.014, 8.274], [8.076, 9.159, 7.696], [1.95, 5.401, 23.809], [9.096, 8.831, 16.443], [8.945, 5.401, 23.806], [8.834, 8.23, 18.4], [9.095, 3.128, 16.743], [3.737, 5.65, 19.684], [0.078, 7.093, 18.125], [7.148, 0.328, 19.736], [8.939, 2.592, 23.865], [1.944, 0.15, 23.815], [0.196, 1.442, 23.443], [0.2, 0.189, 21.859], [9.806, 0.063, 16.238], [8.952, 9.28, 22.346], [8.95, 0.152, 23.817], [0.196, 2.915, 22.057], [3.698, 6.691, 23.441], [7.178, 3.969, 18.438], [5.469, 6.801, 20.106], [5.447, 7.841, 23.868], [7.263, 5.603, 19.715], [5.443, 0.15, 23.802], [1.786, 8.503, 18.196], [7.205, 0.184, 21.859], [1.948, 4.028, 22.338], [9.191, 4.253, 19.916], [1.924, 4.31, 20.234], [1.995, 1.603, 20.107], [5.409, 2.974, 18.6], [5.45, 9.521, 20.236], [8.943, 4.026, 22.339], [7.183, 5.437, 21.859], [0.257, 5.775, 19.755], [3.669, 0.271, 19.798], [2.392, 4.76, 15.889], [5.44, 4.031, 22.342], [1.95, 2.593, 23.866], [8.949, 6.791, 20.014], [1.948, 7.843, 23.867], [8.903, 9.59, 20.171], [1.839, 9.583, 20.092], [5.334, 1.571, 20.043], [7.202, 8.161, 22.056], [0.027, 9.7, 18.223], [5.443, 5.399, 23.82], [7.099, 9.425, 18.282], [3.685, 0.182, 21.854], [0.776, 4.626, 18.056], [5.448, 9.272, 22.338], [5.44, 2.591, 23.866], [2.093, 6.867, 19.649], [3.698, 8.157, 22.048], [5.584, 2.61, 16.184], [3.692, 1.442, 23.435], [1.967, 2.959, 18.628], [3.694, 2.905, 22.04], [3.702, 4.068, 18.336], [7.197, 6.69, 23.443], [0.2, 8.161, 22.046], [0.202, 5.438, 21.854], [7.19, 2.911, 22.047], [0.154, 0.541, 19.725], [0.2, 6.695, 23.437], [1.949, 9.279, 22.34], [3.702, 5.434, 21.857], [5.507, 8.11, 18.62], [8.793, 1.6, 19.486], [3.763, 9.259, 18.403], [7.193, 1.444, 23.437], [8.952, 7.841, 23.869], [3.582, 1.502, 18.034], [5.436, 4.295, 20.204], [3.331, 0.575, 16.471], [6.41, 0.98, 16.31], [2.048, 7.073, 16.669], [7.201, 6.91, 18.164], [0.013, 0.154, 14.421], [2.794, 1.88, 15.487], [4.223, 6.693, 17.871], [0.451, 1.763, 18.058], [0.899, 5.745, 16.666], [8.799, 3.118, 18.478], [5.636, 3.992, 15.114], [2.0, 9.99, 16.678], [7.945, 0.712, 15.628], [6.644, 1.375, 17.994], [4.971, -0.021, 16.038], [7.309, 4.055, 14.623], [5.169, 5.315, 16.004], [9.468, 4.244, 13.659], [9.13, 4.202, 15.411], [2.637, 3.402, 14.772], [3.648, 6.224, 16.171], [3.687, 7.093, 14.638]]}, "run_times": ["melt and quench of 2 cells with the learned potential PET-MAD, 64 runs (166 atoms): 2,075 to 5,449 s each on 4 vCPUs (AMD EPYC, Intel Xeon).", "r²SCAN relaxation, 128 runs (166 atoms): 101 to 726 s each on 16 vCPUs (AMD EPYC, Intel Xeon).", "HSE06 single point, 4 runs (166 atoms): 355 to 490 s each on 16 vCPUs (AMD EPYC)."]}